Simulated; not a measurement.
{"formula": "Zr2SbSe6", "space_group": "C2/m", "property": "electric field gradients and quadrupole couplings", "method": {"name": "r²SCAN+rVV10", "program": "dft", "known_error": "In our tests on 74 crystals, 83 quadrupole couplings of various elements lay typically 10% from the measured ones, and within 25% four times in five, though small ones can be far off."}, "notes": ["The gradients are for atoms at rest. Vzz is the tensor's principal value of largest size. A coupling is the size of eQVzz/h, for the isotope's tabulated quadrupole moment Q (Stone, IAEA, INDC(NDS)-0833, 2021). A site's number counts its element's sites in the structure's order.", "Spin–orbit coupling is left out, which can move the gradients at and beside Sb. In our tests it moved some heavy elements' by next to nothing, and Bi's in Bi₂Se₃ by over half."], "caution": "Some of these results are doubtful; see the notes after them.", "values": {"sites": {"Zr": {"Vzz_1e21_V_per_m2": -1.59, "asymmetry": 0.25, "isotope": "91Zr", "quadrupole_coupling_size_MHz": 6.76, "highest_NQR_line_MHz": 2.0}, "Sb": {"Vzz_1e21_V_per_m2": 5.35, "asymmetry": 0.12, "Vzz_axis": "at 66° to its shortest bond (to Se)", "isotope": "121Sb", "quadrupole_coupling_size_MHz": 70.2, "highest_NQR_line_MHz": 21.0}, "Se1": {"Vzz_1e21_V_per_m2": 19.2, "asymmetry": 0.01}, "Se2": {"Vzz_1e21_V_per_m2": 0.9, "asymmetry": 0.44}, "Se3": {"Vzz_1e21_V_per_m2": -24.1, "asymmetry": 0.41}}}, "structure": {"cell": {"a": 17.107, "b": 3.771, "c": 7.628, "beta": 103.11}, "sites": [["Zr", "4i", 0.3294, 0, 0.6618], ["Sb", "2a", 0, 0, 0], ["Se", "4i", 0.166, 0, 0.0857], ["Se", "4i", 0.1691, 0, 0.5911], ["Se", "4i", 0.494, 0, 0.7347]], "relaxed_in": "r²SCAN+rVV10", "starting_structure": "a calculated one from the Alexandria database"}, "ground_state": {"method": "r²SCAN+rVV10", "program": "dft", "energy_above_hull_meV_per_atom": 56, "magnetic_order": "none"}, "notes_on_the_results": {"notes": ["By Löwdin's projections, Sb's p orbital along the axis of Vzz holds 0.81 electrons, and the two across it 0.84 each on average. These counts move charge from anions to cations, so they compare only between sites with like neighbours, and to about 0.03 electron. In our tests an imbalance of under 0.2 electron followed the gradient poorly.", "At Zr, Se1, Se2 and Se3, a coarser mesh of k-points may change the gradient by up to a quarter, or by 0.04 × 10²¹ V/m² where it is small."]}, "run_times": {"this_property": ["r²SCAN+rVV10 single point with electric field gradients, 2 runs (9 atoms): 27 s (972 k-points) and 47 s (1,728 k-points) on 16 vCPUs (AMD EPYC).", "r²SCAN+rVV10 single point (9 atoms, 392 k-points): 18 s on 16 vCPUs (AMD EPYC).", "Together these used 25 vCPU-minutes."]}}